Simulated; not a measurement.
{"material": "amorphous AlN", "defect": "Cu in place of Al", "method": "These results are calculated by density functional theory, in the hybrid HSE06 unless a key names another functional. The film is modelled by 6 periodic cells, with no surface, which were chosen from 12 for a low energy and a wide gap. First the learned potential PET-MAD-S 1.6 quenched them from the melt at about 100 K/ps, with springs to keep hot anions from pairing. r²SCAN then aged each by keeping whichever of over 100 local disturbances lowered it, and r²SCAN+rVV10 relaxed it to zero stress. Plain r²SCAN then relaxed its atoms once more. Each site is a random Al atom of a cell. The film only relaxes about the defect, and isn't melted or annealed with it, so an impurity that was there during growth may be bonded otherwise. Our plane-wave PAW DFT code relaxed each charge at fixed volume and spin, first in r²SCAN (500 eV) from distorted starts and from the neighbouring charges' structures, and then in HSE06 (450 eV) from the best of those, at the k-point (¼, ¼, ¼), with Γ too for the band edges. Spin–orbit coupling and zero-point motion are left out. Charged cells have Kumagai and Oba's correction, and vertical levels that of Gake et al., both in our own code, with the film's dielectric constants from perturbation theory in r²SCAN, at Γ in one to three of its cells.", "known_error": "In our tests, mostly on vacancies, H and main-group guests in oxides and nitrides, a site's thermodynamic level in HSE06 moved by 0.05 eV in VASP at the same structures (root mean square), by 0.2 in a cell four times as large, and by 0.2 with 60% more starts, which moved a mean of six sites by 0.1. Most hardly moved, and a few by 1 eV or more. Those starts moved HSE06's vertical levels by 0.4 eV, and formation energies in both HSE06 and r²SCAN by 0.2, apart from two sites in Si₃N₄. Where we compared them, HSE06's gaps of such cells lay from about 1.5 eV under measured ones (SiO₂ and AlN) to about 1 over (Nb₂O₅), so whether a level near an edge is in a real film's gap isn't settled.", "check_against_measurements": "We found no measured level of an identified defect in an amorphous nitride. In HSE06, eleven vertical levels in amorphous oxides were 0.9 eV from measured absorption, photoemission and detrapping energies (root mean square), which misses our bar of 0.6, though an absorption also has the attraction that these leave out. The error in a change was 1.2 eV, against 2.1 for predicting none. HSE06's thermodynamic levels in two silicate glasses failed against redox potentials in melts: under 80% of pairs were in order, and changes were worse than predicting none. A melt compensates each charge and these cells don't, and the errors follow the defect's charge, by about 1 eV for each unit.", "definitions": "A level is the Fermi level at which two relaxed charges are equal in energy, whatever barrier lies between them. A vertical level keeps the atoms of its first charge, and has no attraction between electron and hole. Each method's edges are its own highest filled and lowest empty levels of the same cell with nothing added. They can be tail states, and they and the film's own traps can lie on the miscoordinated atoms that a fast quench leaves. U is the level at which a charge gains an electron less that at which it loses one. It is given only at sites where every carrier is on or beside the defect, and the spin on the Cu changes in both steps with no bond between anions made or broken, so its mean needn't be the difference of the mean levels. A carrier counts as spread if under about half of it lies in a sphere of 15 atoms' volume. So small a cell can't hold a shallow, hydrogen-like state. A state with no unpaired electron is spin-restricted. Each method has its own state of each charge, which is the lowest that it found, except that one with a spread carrier has to be 0.7 eV lower to count, and one with a carrier trapped elsewhere 0.5 eV. Charges that weren't tried can be lower, as the film itself can trap further carriers. A bond is any contact within 0.45 Å of the covalent radii's sum that no third atom bridges at over 80°. Formation energies have the Fermi level at the method's own valence edge, and exchange atoms with fcc Cu and fcc Al. They leave out what the glass itself gained, where undoing the defect shows a gain. If the Cu held all the change, its formal valence would be the charge plus 3. An atom's spin or share is that in its Voronoi cell.", "charges_tried": ["+1", "0", "−1", "−2"], "site": "3 of 6", "place_angstrom": [9.81, 0.95, 6.47], "bonds_of_the_Al_that_was_there_in_r2scan": "N at 1.85, N at 1.88, N at 1.91, N at 1.96 Å", "the_host_cells_atoms_by_number_of_bonds_in_r2scan": {"Al": {"4": 52, "5": 2}, "N": {"3": 3, "4": 48, "5": 3}}, "structure_before_relaxing_made_from_the_r2scan_host": {"lattice_angstrom": [[10.705, 0.008, -0.05], [0.007, 10.596, -0.036], [-0.052, -0.034, 10.426]], "positions_angstrom": {"Al1": [0.18, 5.6, 6.19], "Al2": [9.74, 8.95, 0.03], "Al3": [0.81, 7.41, 4.49], "Al4": [8.64, 6.79, 5.51], "Al5": [7.85, 10.58, 8.71], "Al6": [9.98, 5.23, 3.28], "Al7": [3.62, 3.82, 0.92], "Al8": [7.0, 4.4, 2.62], "Al9": [1.84, 9.58, 0.05], "Al10": [10.07, 8.92, 7.12], "Al11": [5.59, 8.86, 8.34], "Al12": [6.46, 2.64, 7.84], "Al13": [5.96, 7.33, 3.9], "Al14": [3.19, 8.7, 2.7], "Al15": [0.47, 6.68, 9.17], "Al16": [4.3, 9.15, 5.43], "Al17": [2.91, 1.41, 4.51], "Al18": [7.41, 5.04, 7.98], "Al19": [2.12, 4.31, 3.84], "Al20": [-0.01, 2.29, 3.28], "Al21": [10.33, 1.39, 9.77], "Al22": [5.8, 7.03, 6.64], "Al23": [6.03, 1.78, 0.34], "Al24": [1.86, 9.56, 5.66], "Al25": [9.73, 3.55, 8.34], "Al26": [4.44, 5.4, 8.62], "Al27": [6.27, 4.8, 10.29], "Al28": [8.94, 8.24, 2.96], "Al29": [2.64, 1.92, 9.81], "Al30": [7.32, 9.58, 5.58], "Al31": [3.19, 8.3, 8.06], "Al32": [1.85, 4.06, 8.41], "Al33": [8.57, 0.94, 3.85], "Al34": [0.53, 4.23, 0.77], "Al35": [3.13, 6.24, 6.01], "Al36": [1.28, 0.94, 7.89], "Al37": [5.68, 10.45, 3.06], "Al38": [5.76, 1.91, 4.73], "Al39": [8.4, 3.54, 5.39], "Al40": [3.64, 7.24, 0.07], "Al41": [3.62, 3.23, 6.63], "Al42": [4.62, 9.96, 0.2], "Al43": [8.93, 6.2, 0.75], "Al44": [4.25, 5.97, 2.02], "Al45": [0.58, 10.03, 2.76], "Al46": [4.13, 0.78, 7.37], "Al47": [8.62, 3.26, 1.11], "Al48": [0.91, 7.22, 1.64], "Al49": [5.06, 4.71, 4.13], "Al50": [3.23, 1.11, 2.06], "Al51": [6.83, 8.67, 0.51], "Al52": [8.11, 7.39, 8.66], "Al53": [8.48, 0.32, 1.46], "N54": [9.85, 3.17, 10.23], "N55": [0.58, 10.27, 6.71], "N56": [6.72, 3.4, 0.99], "N57": [0.59, 3.99, 2.74], "N58": [9.0, 1.91, 2.27], "N59": [4.45, 5.41, 0.15], "N60": [7.79, 5.81, 9.69], "N61": [6.46, 10.6, 1.27], "N62": [7.19, 8.9, 9.14], "N63": [4.9, 6.19, 5.27], "N64": [6.61, 1.32, 9.07], "N65": [4.46, 1.24, 3.45], "N66": [10.4, 7.02, 3.04], "N67": [0.54, 9.0, 1.15], "N68": [2.75, 3.11, 5.08], "N69": [5.2, 2.13, 6.54], "N70": [2.11, 7.81, 9.44], "N71": [4.82, 8.82, 3.64], "N72": [5.82, 8.92, 6.45], "N73": [8.43, 8.01, 1.15], "N74": [1.66, 8.97, 3.89], "N75": [5.11, 8.23, 0.43], "N76": [7.69, 7.96, 4.39], "N77": [6.9, 0.4, 4.43], "N78": [9.37, 5.09, 5.05], "N79": [5.91, 5.89, 2.78], "N80": [3.18, 10.01, 1.32], "N81": [4.1, 2.0, 0.57], "N82": [2.02, 3.67, 10.25], "N83": [10.42, 1.91, 7.93], "N84": [4.74, 7.16, 8.19], "N85": [9.12, 0.07, 10.19], "N86": [3.3, 0.11, 5.81], "N87": [2.81, 7.11, 1.82], "N88": [0.28, 5.02, 7.99], "N89": [6.64, 3.56, 4.31], "N90": [1.51, 1.14, 3.07], "N91": [8.14, 3.51, 7.27], "N92": [2.87, 8.1, 6.28], "N93": [10.35, 7.49, 5.97], "N94": [7.57, 6.6, 7.03], "N95": [9.39, 10.05, 2.99], "N96": [3.17, 4.89, 7.42], "N97": [8.66, 4.9, 2.04], "N98": [3.66, 4.38, 2.74], "N99": [1.35, 0.59, 9.76], "N100": [5.85, 4.27, 8.54], "N101": [9.58, 2.03, 4.94], "N102": [4.12, 9.98, 8.68], "N103": [2.76, 2.12, 7.95], "N104": [9.89, 8.01, 8.79], "N105": [0.11, 6.04, 0.43], "N106": [8.57, 10.18, 6.89], "N107": [1.65, 5.79, 4.98], "Cu108": [9.81, 0.95, 6.47]}}, "gap_in_hse06_ev": 3.42, "gap_in_r2scan_ev": 2.65, "levels": [{"charges": "+1/0", "above_valence_edge_in_hse06_ev": 0.53, "below_conduction_edge_in_hse06_ev": 2.89, "above_valence_edge_in_r2scan_ev": 0.02, "notes_on_hse06": ["Here a carrier lies mainly on the film's atoms beyond the defect's first neighbours at charge +1, in a trap that the film has anyway or that the defect made."]}, {"charges": "0/−1", "above_valence_edge_in_hse06_ev": 0.55, "below_conduction_edge_in_hse06_ev": 2.87, "above_valence_edge_in_r2scan_ev": 0.3, "notes_on_hse06": ["Here the spin changes on the atoms beside the Cu, and hardly on the Cu itself."]}, {"charges": "−1/−2", "above_valence_edge_in_hse06_ev": 2.03, "below_conduction_edge_in_hse06_ev": 1.4, "above_valence_edge_in_r2scan_ev": 1.46}], "vertical_levels": [{"from_charge": "0", "to_charge": "−1", "above_valence_edge_in_hse06_ev": 1.58, "below_conduction_edge_in_hse06_ev": 1.84}, {"from_charge": "−1", "to_charge": "−2", "above_valence_edge_in_hse06_ev": 2.81, "below_conduction_edge_in_hse06_ev": 0.62}, {"from_charge": "−2", "to_charge": "−1", "above_valence_edge_in_hse06_ev": 1.22, "below_conduction_edge_in_hse06_ev": 2.2}], "states_in_hse06": [{"charge": "+1", "unpaired_electrons": 1, "carriers": "some trapped elsewhere in the film", "lowest_of_the_charges_tried_at_fermi_levels": "below 0.53 eV", "formation_energy_in_r2scan_ev": 5.65, "correction_included_in_hse06_ev": 0.26, "bonds_of_the_added_Cu": "N at 1.93, N at 1.96, N at 2.04, N at 2.05 Å", "atoms_with_most_spin": [{"atom": "Cu108", "spin": 0.77}, {"atom": "N75", "spin": -0.75, "from_the_added_atom_angstrom": 7.3, "bonds": "Al at 1.85, Al at 1.87, Al at 1.91 Å"}, {"atom": "N106", "spin": 0.38, "from_the_added_atom_angstrom": 2.0, "bonds": "Al at 1.94, Al at 1.94, Al at 1.99, Cu at 2.05 Å"}, {"atom": "N83", "spin": 0.33, "from_the_added_atom_angstrom": 2.0, "bonds": "Al at 1.83, Al at 1.83, Al at 1.93, Cu at 1.96 Å"}], "other_minima": [{"uncorrected_energy_over_this_in_hse06_ev": 0.01, "unpaired_electrons": 3}, {"uncorrected_energy_over_this_in_hse06_ev": 0.33, "unpaired_electrons": 1}], "unpaired_electrons_tried_in_either_method": [1, 3], "starts": {"HSE06": 9, "r²SCAN": 19}, "largest_force_ev_per_angstrom": 0.017, "relaxed_positions_of_atoms_that_moved_over_0.15_angstrom": {"Al42": [4.61, 10.15, 0.07], "Al49": [4.91, 4.55, 4.17], "N55": [0.62, 10.15, 6.83], "N68": [3.17, 3.28, 4.97], "Cu108": [9.86, 0.91, 6.33]}}, {"charge": "0", "unpaired_electrons": 2, "carriers": "on or beside the defect", "lowest_of_the_charges_tried_at_fermi_levels": "above 0.53 eV and below 0.55 eV", "formation_energy_in_r2scan_ev": 5.68, "bonds_of_the_added_Cu": "N at 1.88, N at 1.94, N at 1.99 Å", "atoms_with_most_spin": [{"atom": "N106", "spin": 0.69, "from_the_added_atom_angstrom": 2.5, "bonds": "Al at 1.94, Al at 1.94, Al at 1.99 Å"}, {"atom": "Cu108", "spin": 0.65}, {"atom": "N83", "spin": 0.23, "from_the_added_atom_angstrom": 1.9, "bonds": "Al at 1.82, Al at 1.83, Al at 1.92, Cu at 1.94 Å"}, {"atom": "N55", "spin": 0.11, "from_the_added_atom_angstrom": 2.0, "bonds": "Al at 1.81, Al at 1.83, Al at 1.84, Cu at 1.99 Å"}], "other_minima": [{"uncorrected_energy_over_this_in_hse06_ev": -0.18, "unpaired_electrons": 2, "carriers": "some trapped elsewhere in the film"}, {"uncorrected_energy_over_this_in_hse06_ev": 0.28, "unpaired_electrons": 0}, {"uncorrected_energy_over_this_in_hse06_ev": 0.44, "unpaired_electrons": 0}], "unpaired_electrons_tried_in_either_method": [0, 2], "starts": {"HSE06": 4, "r²SCAN": 21}, "largest_force_ev_per_angstrom": 0.039, "relaxed_positions_of_atoms_that_moved_over_0.15_angstrom": {"N55": [0.62, 10.18, 6.84], "N101": [9.56, 2.17, 4.82], "N106": [8.5, 9.97, 6.98], "Cu108": [10.13, 1.07, 6.23]}}, {"charge": "−1", "unpaired_electrons": 1, "carriers": "on or beside the defect", "lowest_of_the_charges_tried_at_fermi_levels": "above 0.55 eV and below 2.03 eV", "formation_energy_in_r2scan_ev": 5.98, "correction_included_in_hse06_ev": 0.08, "bonds_of_the_added_Cu": "N at 1.91, N at 1.92, N at 1.95 Å", "atoms_with_most_spin": [{"atom": "Cu108", "spin": 0.61}, {"atom": "N83", "spin": 0.14, "from_the_added_atom_angstrom": 1.9, "bonds": "Al at 1.81, Al at 1.84, Al at 1.91, Cu at 1.92 Å"}], "unpaired_electrons_tried_in_either_method": [1], "starts": {"HSE06": 3, "r²SCAN": 13}, "largest_force_ev_per_angstrom": 0.038, "relaxed_positions_of_atoms_that_moved_over_0.15_angstrom": {"Al11": [5.43, 8.78, 8.4], "Al31": [2.66, 8.73, 7.96], "Al40": [3.69, 7.25, -0.14], "N55": [1.08, 9.79, 7.26], "N101": [9.57, 2.19, 4.82], "N106": [8.65, 10.06, 6.95], "Cu108": [9.51, 1.12, 6.4]}}, {"charge": "−2", "unpaired_electrons": 0, "carriers": "on or beside the defect", "lowest_of_the_charges_tried_at_fermi_levels": "above 2.03 eV", "formation_energy_in_r2scan_ev": 7.43, "correction_included_in_hse06_ev": 0.51, "bonds_of_the_added_Cu": "N at 1.96, N at 1.97, N at 2.14 Å", "other_minima": [{"uncorrected_energy_over_this_in_hse06_ev": 0.07, "unpaired_electrons": 0}], "unpaired_electrons_tried_in_either_method": [0, 2], "starts": {"HSE06": 2, "r²SCAN": 13}, "largest_force_ev_per_angstrom": 0.035, "relaxed_positions_of_atoms_that_moved_over_0.15_angstrom": {"Al11": [5.44, 8.78, 8.36], "Al31": [2.65, 8.74, 7.95], "Al40": [3.72, 7.25, -0.17], "N55": [1.09, 9.78, 7.27], "N68": [2.92, 3.17, 5.01], "N101": [9.61, 2.24, 4.79], "N106": [8.62, 9.99, 6.97], "Cu108": [9.51, 1.01, 6.32]}}]}